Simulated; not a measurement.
{"formula": "Cu2MnSnSe4", "space_group": "I-42m", "property": "dielectric response", "method": {"name": "PBEsol+U (U = 3.9 eV on Mn) perturbation theory, at 0 K", "program": "dft", "known_error": "In our tests of PBEsol on magnetic insulators, nearly all with a U, the electronic permittivity was typically 17% above the measured one (17 crystals, whose mean errors ran from 5 to 40%), and the static one typically 15% off, mostly too high, and at worst by about 43% (19, many measured at room temperature)."}, "notes": ["The values leave out spin–orbit coupling.", "The remaining notes are on the crystal's structure and ground state.", "r²SCAN can choose the wrong magnetic order, or give one to a crystal that really has none."], "caution": "The crystal's structure or ground state is in some doubt; see the notes after the results.", "values": {"static_permittivity": null, "electronic_permittivity": null, "ionic_permittivity": null, "refractive_index": null, "principal_refractive_indices": null, "birefringence": null, "reflectance_below_the_gap": null, "electronic_polarisability_Å3_per_formula_unit": null, "static_permittivity_tensor": null, "electronic_permittivity_tensor": null, "born_charges_e": null, "infrared_active_frequencies_cm-1": null, "permittivity_that_each_adds": null, "other_optical_frequencies_cm-1": null, "highest_polar_longitudinal_frequency_cm-1": null}, "structure": {"cell": {"a": 5.764, "c": 11.408}, "sites": [["Cu", "4d", 0, 0.5, 0.25], ["Mn", "2a", 0, 0, 0], ["Sn", "2b", 0, 0, 0.5], ["Se", "8i", 0.2468, 0.2468, 0.1362]], "relaxed_in": "r²SCAN", "starting_structure": "a calculated one from the Materials Project"}, "ground_state": {"method": "r²SCAN", "program": "dft", "energy_above_hull_meV_per_atom": 12, "magnetic_order": "antiferromagnetic"}, "notes_on_the_results": {"notes": ["No permittivity is given. In r²SCAN the gap is under 0.3 eV, so the crystal was relaxed again in PBEsol+U, with a U of 3.9 eV on Mn. These results are for that crystal, and the structure that is given is the one from which it began. The new cell is 1.0% smaller, and its gap on the k-mesh is 0.03 eV. In PBEsol+U the crystal has no gap, so it screens a steady field completely.", "The remaining notes are on the crystal's structure and ground state.", "The ground state's band edges weren't searched for again with spin–orbit coupling, so its gap with that may be too wide.", "Calculated moments can open a gap as narrow as this crystal's in one that is really a metal, as r²SCAN's do in TaSe₂, though a real gap may also be wider."]}, "run_times": {"this_property": ["r²SCAN+U single point, 4 runs (16 atoms, spin-polarised): from 16 s (24 k-points, light settings) to 31 s (30 k-points) on 4 vCPUs (AMD EPYC), summing to 99 s.", "r²SCAN+U single point, 2 runs (16 atoms, spin-polarised): 22 s (120 k-points) and 31 s (160 k-points) on 16 vCPUs (AMD EPYC).", "r²SCAN+U search for the lowest filling of the orbitals, 2 runs (16 atoms, spin-polarised, light settings): 24 s (15 k-points) and 36 s (12 k-points) on 4 vCPUs (AMD EPYC).", "r²SCAN+U relaxation (16 atoms, 64 k-points, spin-polarised, 5 steps): 27 s on 16 vCPUs (AMD EPYC).", "PBEsol+U single point, 4 runs (16 atoms, spin-polarised): from 14 s (24 k-points, light settings) to 33 s (30 k-points) on 4 vCPUs (AMD EPYC), summing to 86 s.", "PBEsol+U single point (16 atoms, 288 k-points, spin-polarised): 68 s on 16 vCPUs (AMD EPYC).", "PBEsol+U search for the lowest filling of the orbitals, 2 runs (16 atoms, spin-polarised, light settings): 16 s (12 k-points) and 64 s (15 k-points) on 4 vCPUs (AMD EPYC).", "PBEsol+U relaxation (16 atoms, 120 k-points, spin-polarised, 5 steps): 68 s on 16 vCPUs (AMD EPYC).", "PBEsol+U single point with band energies, 3 runs (16 atoms, 288 k-points, spin-polarised): from 43 s (bands at 15 k-points) to 99 s (bands at 182 k-points) on 16 vCPUs (AMD EPYC), summing to 3.1 min.", "Together these used 2.1 vCPU-hours."]}}